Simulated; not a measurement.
{"formula": "In(SeO3)Cl", "space_group": "Pbca", "property": "lattice thermal conductivity", "of": {"temperature_K": 600}, "method": {"name": "the phonons' Boltzmann equation with three-phonon, four-phonon and isotope scattering, and wave-like tunnelling between branches, on forces from r²SCAN+rVV10", "program": "The DFT code, phono3py 4.13 and FourPhonon 1.3, with our own scripts for the force constants", "known_error": "In our test of r²SCAN+rVV10 near 300 K on 14 crystals of layers or chains, and none of molecules, it was typically a factor of 1.4 from the measured value, and mostly too high."}, "notes": ["The crystal is taken as perfectly ordered, and any mixing of its elements on one kind of site, as in a solid solution, would usually lower the conductivity, and greatly if their masses differ widely.", "The conductivity is a mean over directions, for the perfect lattice as it is at 0 K, whether or not that survives to this temperature.", "The force constants were fitted to the forces in 36 randomly displaced supercells, with Born charges found by perturbation theory with r²SCAN.", "The strongest bonds set the cubic forces' share, which says little of a loosely held atom.", "The carriers' medians are weighted by the heat that each mode carries, and that of the free path needn't be the product of the other two. These medians follow whichever modes still carry the heat, so more scattering can raise them.", "Branches are counted from the lowest at each wavevector.", "The phonons' mesh has 75 wavevectors, and a listed mode's share of the heat is that of all its equivalent wavevectors together. The modes nearest Γ also stand for the longer waves that the mesh misses, so their shares, and those of the lowest frequencies, depend on the mesh. The four-phonon rates are sampled at random, so the lifetime and share of a mode that is scattered mostly that way can be far off.", "Tunnelling between branches is in the conductivity, and is left out of the shares of the heat and of the medians.", "Wavevectors q are in the reciprocal axes of the conventional cell.", "The remaining notes are on the crystal's structure and ground state.", "The gap in r²SCAN+rVV10 is typically 20 to 30% too narrow, by our tests."], "caution": "Some of these results are doubtful; see the notes after them.", "values": {"conductivity_W_per_m_K": 1.6, "conductivity_by_axis_W_per_m_K": {"a": 2.8, "b": null, "c": null}, "isotopically_pure_conductivity_W_per_m_K": 1.6, "conductivity_in_100_nm_grains_W_per_m_K": 1.3, "frequency_below_which_heat_is_carried_in_100_nm_grains_cm-1": {"50%": 46, "90%": 136}, "percent_of_heat_by_the_lowest_three_branches_in_100_nm_grains": 46, "lattice_thermal_diffusivity_mm2_per_s": 0.68, "isochoric_heat_capacity_MJ_per_m3_K": 2.32, "heat_carriers": {"median_free_path_nm": 18, "median_speed_km_per_s": 2.4, "median_lifetime_ps": 7.8, "percent_of_heat_capacity_that_carries_half_the_heat": 0.55}, "frequency_below_which_heat_is_carried_cm-1": {"50%": 40, "90%": 109}, "percent_of_heat_by_frequency_cm-1": {"0 to 25": 15, "25 to 50": 57, "50 to 75": 13, "75 to 100": 4, "100 to 125": 3, "125 to 150": 1, "150 to 175": 1, "175 to 200": 1, "200 to 225": 1, "over 225": 5}, "percent_of_heat_by_branch": {"1": 19, "2": 20, "3": 11, "4": 5, "5": 13, "6": 13, "7 to 144": 19}, "modes_that_carry_the_most_heat": [{"branch": 5, "at": "q = (1/5, 1/3, 0)", "equivalent_wavevectors": 4, "frequency_cm-1": 47, "speed_km_per_s": 4.5, "lifetime_ps": 8.0, "percent_of_heat": 6.0}, {"branch": 2, "at": "q = (1/5, 1/3, 0)", "equivalent_wavevectors": 4, "frequency_cm-1": 28, "speed_km_per_s": 2.7, "lifetime_ps": 16, "percent_of_heat": 4.1}, {"branch": 6, "at": "q = (1/5, 0, 0)", "equivalent_wavevectors": 2, "frequency_cm-1": 48, "speed_km_per_s": 4.6, "lifetime_ps": 8.2, "percent_of_heat": 4.0}, {"branch": 6, "at": "q = (1/5, 1/3, 0)", "equivalent_wavevectors": 4, "frequency_cm-1": 48, "speed_km_per_s": 4.5, "lifetime_ps": 7.9, "percent_of_heat": 4.0}, {"branch": 2, "at": "q = (0, 1/3, 1/5)", "equivalent_wavevectors": 4, "frequency_cm-1": 27, "speed_km_per_s": 2.7, "lifetime_ps": 14, "percent_of_heat": 3.8}, {"branch": 2, "at": "q = (1/5, 0, 0)", "equivalent_wavevectors": 2, "frequency_cm-1": 27, "speed_km_per_s": 2.8, "lifetime_ps": 20, "percent_of_heat": 3.6}, {"branch": 2, "at": "q = (0, 0, 1/5)", "equivalent_wavevectors": 2, "frequency_cm-1": 27, "speed_km_per_s": 2.8, "lifetime_ps": 20, "percent_of_heat": 3.6}, {"branch": 1, "at": "q = (1/5, 0, 0)", "equivalent_wavevectors": 2, "frequency_cm-1": 15, "speed_km_per_s": 2.2, "lifetime_ps": 28, "percent_of_heat": 3.4}], "heat_capacity_weighted_anharmonic_linewidth_percent_of_frequency": 6.6, "cubic_forces_at_classical_thermal_displacements_percent_of_harmonic": 23, "four_phonon_percent_of_heat_carrying_phonons_scattering": 21, "tunnelling_percent_of_conductivity": 20}, "structure": {"cell": {"a": 7.052, "b": 16.077, "c": 7.061}, "sites": [["In", "8c", 0.0839, 0.1537, 0.2492], ["Se", "8c", 0.1692, 0.6585, 0.6848], ["Cl", "8c", 0.1675, 0.5426, 0.1914], ["O", "8c", -0.0246, 0.6513, 0.5457], ["O", "8c", 0.1365, 0.1562, 0.5451], ["O", "8c", 0.1657, 0.732, 0.219]], "relaxed_in": "r²SCAN+rVV10", "starting_structure": "a calculated one from the Materials Project"}, "ground_state": {"method": "r²SCAN+rVV10", "program": "dft", "energy_above_hull_meV_per_atom": 0, "magnetic_order": "none"}, "notes_on_the_results": {"notes": ["The lowest value by direction isn't settled, since much of it is tunnelling between modes, which this method overestimates across weakly bound layers or chains. So only the highest counts as a value.", "The conductivity would be 24% higher without four-phonon scattering, and 1% lower in the relaxation-time approximation.", "Our own correction for the longest sound waves, which phono3py's mesh samples poorly, gives 15% of the conductivity.", "The grains' walls are taken to scatter every phonon. The conductivity in grains includes 0.31 W/(m K) of tunnelling, which was calculated again with the walls' scattering added to the modes' widths.", "Tunnelling isn't calculated again for the mean values without four-phonon scattering and with one isotope of each element, but is held at 0.31 W/(m K).", "By the fitted force constants, the lowest optical mode at Γ is 9 cm⁻¹, moving the atoms mostly along a, with 41% of its kinetic energy on In, 29% on Se, 17% on O and 12% on Cl; and the lowest mode of the waves that double the cell, at q = (0, 1/2, 0), is 6 cm⁻¹, moving the atoms mostly along a, with 41% of its kinetic energy on In, 29% on Se, 17% on O and 13% on Cl. Under 40 cm⁻¹ the fit can be off by tens of cm⁻¹, and can hide a weak instability. A mode can be low because its atoms are heavy, so these shares needn't show which atom is held most loosely.", "At 600 K its phonons are strongly damped. Heat then also shifts their frequencies, which is left out, and can change the value by a third or more.", "In its harmonic spectrum, by frozen waves, a mode at Γ or on the zone's boundary is too soft, beside the calculation's noise, to be sure of its frequency or that it's real."]}, "run_times": {"this_property": ["Drawing of randomly displaced supercells: 4 s on 4 vCPUs (AMD EPYC).", "r²SCAN+rVV10 single point, 40 runs: from 12 s (144 atoms, 2 k-points) to 1.7 min (240 atoms, 2 k-points) on 16 vCPUs, summing to 27 min.", "r²SCAN DFPT permittivity and Born charges with their ground state (48 atoms, 18 k-points, further k-points of its own for the field's response): 62 s on 16 vCPUs (Intel Xeon).", "phono3py and FourPhonon, phonon Boltzmann transport with three-phonon scattering and randomly sampled four-phonon processes, after a fit of force constants to given forces (48 atoms, 75 three-phonon q-points): 10 min on 16 vCPUs (AMD EPYC).", "Together these used 10 vCPU-hours."]}}